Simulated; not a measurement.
{"formula": "C9H18CoN3OS2", "space_group": "P-1", "property": "refractive index and optical absorption", "method": {"name": "r²SCAN+rVV10 by independent particles, moved to HSE06's gap, without excitons, local fields, phonons or spin–orbit coupling", "program": "dft"}, "notes": ["The onsets rest on HSE06's gap, which is too narrow in such crystals, and leave out excitons, which lower a real edge and so take back much of that error, or reverse it. In our two tests, that gap lay 0.3 and 0.4 eV above the measured edge of absorption.", "Coordinates of k are in the reciprocal axes of the conventional cell."], "caution": "Some of these results are doubtful; see the notes after them.", "values": {"refractive_index_at_long_wavelengths": 1.89, "electronic_permittivity": 3.57, "refractive_index_at_589_nm": 1.98, "refractive_index_at_589_nm_by_polarisation": {"at 18° from a": 1.87, "at 38° from b": 1.92, "at 46° from c": 2.14}, "birefringence_at_long_wavelengths": 0.171, "birefringence_at_589_nm": 0.272, "abbe_number": null, "onset_of_direct_absorption_at_1_per_μm_eV": 2.88, "onset_above_band_gap_eV": 0.27, "onset_of_direct_absorption_at_10_per_μm_eV": 3.11, "direct_absorption_at_589_nm_per_μm": 0, "efficiency_of_an_ideal_solar_cell_0.5_μm_thick_by_direct_absorption_percent": 6.2}, "structure": {"cell": {"a": 7.278, "b": 7.967, "c": 11.624, "alpha": 99.47, "beta": 100.31, "gamma": 113.82}, "sites": [["N", "2i", 0.1012, 0.1692, 0.2972], ["N", "2i", 0.1816, 0.4208, 0.1793], ["N", "2i", 0.2792, 0.1288, 0.1119], ["H", "2i", -0.0115, 0.2289, 0.4459], ["H", "2i", 0.0354, 0.0683, 0.6331], ["H", "2i", 0.0395, 0.7965, 0.9691], ["H", "2i", 0.1093, 0.5951, 0.6806], ["H", "2i", 0.0929, 0.571, 0.4452], ["H", "2i", 0.0878, 0.9009, 0.2523], ["H", "2i", 0.109, 0.0188, 0.8654], ["H", "2i", 0.1464, 0.6735, 0.8822], ["H", "2i", 0.1224, 0.6494, 0.2487], ["H", "2i", 0.221, 0.9078, 0.7745], ["H", "2i", 0.1801, 0.5982, 0.0632], ["H", "2i", 0.2594, 0.3709, 0.4671], ["H", "2i", 0.2499, 0.4154, 0.0123], ["H", "2i", 0.308, 0.1338, 0.5159], ["H", "2i", 0.3194, 0.9296, 0.44], ["H", "2i", 0.3482, 0.6465, 0.3363], ["H", "2i", 0.4327, 0.2987, 0.9247], ["H", "2i", 0.4838, 0.2128, 0.7908], ["Co", "2i", 0.3544, 0.303, 0.246], ["C", "2i", 0.0343, 0.733, 0.8775], ["C", "2i", 0.0569, 0.4614, 0.3636], ["C", "2i", 0.0826, 0.8851, 0.8067], ["C", "2i", 0.1055, 0.3081, 0.4023], ["C", "2i", 0.102, 0.0005, 0.334], ["C", "2i", 0.1854, 0.5586, 0.2843], ["C", "2i", 0.2692, 0.522, 0.0916], ["C", "2i", 0.3039, 0.0566, 0.4275], ["C", "2i", 0.4972, 0.6583, 0.1475], ["O", "2i", 0.4004, 0.0799, 0.0804], ["S", "2i", 0.3698, 0.4575, 0.7695], ["S", "2i", 0.4762, 0.7936, 0.6243]], "relaxed_in": "r²SCAN+rVV10", "starting_structure": "a measured one from the Crystallography Open Database"}, "ground_state": {"method": "r²SCAN+rVV10", "program": "dft", "energy_above_hull_meV_per_atom": 215, "magnetic_order": "none"}, "notes_on_the_results": {"notes": ["The shift to HSE06's gap, of 1.15 eV, is probably set by d or f levels. It would then be false for the other transitions, and this spectrum far from the real one.", "Every transition is moved up by 1.15 eV, which makes the least direct gap 2.63 eV, as in HSE06. That is also its band gap, to within 0.02 eV.", "The transition across r²SCAN+rVV10's least direct gap, at the zone-boundary point k = (0, 0.5, 0), is forbidden or nearly so: its Kane energy 2|p|²/m is under 0.01 eV. The first transition at that point whose mean Kane energy is 1 eV or more lies 2.25 eV higher.", "Some polarisation reaches 1 per μm at 2.86 eV, and at 3.31 eV all of them do, a spread of 0.45 eV. The first polarisation lies at 46° from c and the last at 4° from a, 78° apart.", "Up to 10 eV, the mean ε₂, smoothed by 0.1 eV, has 6 peaks, of which the lowest in energy and the most prominent are 2.0 at 3.3 eV, 4.2 at 4.5 eV, 2.7 at 5.7 eV and 2.9 at 9.2 eV.", "The mean index rises by 0.1013 from 656 to 486 nm, for an Abbe number of 9.7, which doesn't count, since the crystal absorbs at or near those wavelengths.", "Sunlight (AM1.5G) offers 4.9 mA/cm² above the band gap of 2.61 eV, of which a film 500 nm thick on a mirror, with no reflection at its front, absorbs 2.9. With only the radiative loss of a perfect absorber with that gap, a film's efficiency would be 6.2%.", "If this gap lies between the filled and the empty d levels of Co, HSE06 may overstate it, since in pyrite it sets such levels over 1 eV farther apart than GW does (Zhang and Jiang, 2021, Front. Chem. 9, 747972). The onsets would then be too high, and the index too low.", "The remaining notes are on the crystal's structure and ground state.", "In our tests on crystals of molecules, so narrow a gap in r²SCAN+rVV10 was typically 40 to 50% narrower than HSE06's."], "on_the_method": {"known_error": "In our test on pyrite, in which so large a shift was set by d levels, this method put the edge of absorption over 1 eV too high."}}, "run_times": {"this_property": ["HSE06 single point with band energies (68 atoms, 24 k-points, bands at 5 k-points): 1.7 min on 32 vCPUs (Intel Xeon).", "r²SCAN+rVV10 single point with independent-particle optics (68 atoms, 40 k-points, 265 bands, k·p interpolation between the k-points): 92 s on 16 vCPUs (Intel Xeon).", "r²SCAN+rVV10 single point with independent-particle optics (68 atoms, 40 k-points, 1 k-point for the optics, 90 empty bands): 56 s on 16 vCPUs (Intel Xeon).", "Together these used 95 vCPU-minutes."]}}